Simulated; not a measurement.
{"property": "adsorption energy", "adsorbate": "Mo(NtBu)2(NMe2)2", "adsorbate_name": "bis(tert-butylimido)bis(dimethylamido)molybdenum", "adsorbate_formula": "C12H30MoN4", "surface": "W(110), with half a layer of O in threefold hollows (2×1)", "series": ["Adsorption of compounds of Mo on W(110), with half a layer of O in threefold hollows (2×1), changing the ligands", "Adsorption of Mo(NtBu)2(NMe2)2 on metals with adsorbed O, changing the metal, with its usual cover of O"], "definition": "The energy of the slab with one adsorbate, less those of the relaxed clean slab and the free adsorbate, so that a negative one means binding. It has no zero-point, thermal or spin–orbit term.", "method": "Plane-wave PAW DFT, with a dipole correction and Gaussian smearing of 0.2 eV, extrapolated to none. r²SCAN+rVV10 relaxed the slabs at a cutoff of 570 eV with a shifted 2×2 mesh, and their energies are single points with a shifted 3×3 mesh. rev-vdW-DF2 and vdW-DF2 each relaxed the lowest structure and its references again, with no search of its own (so a looser form may be lower in it) and with the slab scaled to its own lattice, at 510 eV (570 for vdW-DF2). The free adsorbate is in a box, at Γ with 0.01 eV of smearing, relaxed from a conformer that the learned potential OrbMol chose. The DFT code's cutoffs are the middle of a smooth edge, and its single points have its search for lower electronic states. The slab's runs have no spin, and that with the adsorbate was tested for a magnetic state.", "slab": "The slab was cut from the bulk crystal, with 4 atomic layers. The lowest 2 are held at the bulk's places. Its pattern was then repeated in a wider cell. Its cell has 96 W and 12 O, and one adsorbate on one side, which is 0.59 per nm².", "search": "The learned potential PET-MAD with D3 and another learned potential proposed poses from 240 starts and 48 further moves. DFT took a few steps in 10 trials, and went on to relax 3. The search was for the whole molecule, and didn't look for its reactions, whose products may lie much lower. Starts were put in contact, so a barrier may lie between the gas and a structure here.", "known_errors": "This sort of face wasn't checked against measurements. On others r²SCAN+rVV10 mostly bound small adsorbates too strongly, with mean errors of 23% for atoms, radicals and CO on bare metals, 31% for other molecules there and 41% on bare conducting compounds. Against the RPA on its own structures, on Cu, Ru, Mo and TiN, r²SCAN+rVV10 bound molecules more strongly by 0.42 eV on average (44%, in 38 cases), and atoms and radicals by 0.45 eV (12%, in 17). rev-vdW-DF2 did so by 21% and 13%. In 70 random cases, two searches that were at least as thorough as this one differed by over 0.05 eV in five (by up to 1.2 eV, or about 50%), and in a sixth only one of them found a minimum with the molecule whole. So a lower structure is missed in a few per cent or more. In 25 cases, 1.3 to 2 times the area moved the energy by 0.02 eV on average (1%), and 0.19 at most. On ten metallic faces two more held layers moved CO's and O's energies by 0.06 eV on average (2%), and by 0.13 at most.", "adsorption_energy_eV": {"r²SCAN+rVV10": -2.31, "rev-vdW-DF2": -1.81, "vdW-DF2": -1.16}, "agreement": "The 3 functionals agree on the sign. They span 1.15 eV, or 50% of r²SCAN+rVV10's value.", "log10_of_the_desorption_rate_per_s": {"about": "Only an estimate, which takes the binding energy for the barrier. Its prefactor of 1e16 per second is assumed, and could be off by two or three powers of ten. Each 0.1 eV of error in the energy is about another, and r²SCAN+rVV10 mostly binds too strongly, so the true rate is probably higher, and may lie outside the range. A reaction may come first.", "150 °C": {"r²SCAN+rVV10": -12, "range_over_the_functionals": [-12, 2]}, "300 °C": {"r²SCAN+rVV10": -4, "range_over_the_functionals": [-4, 6]}}, "in_r²SCAN+rVV10": {"geometry": {"about": "A bond here is a distance within 0.4 Å of the sum of two covalent radii, or 0.3 Å with H.", "binding": "2 of its N are each bonded to 1 W of the surface; its Mo is bonded to 2 O of the surface.", "bonds_to_the_surface": {"adsorbate N (which had bonds to 2 C and 1 Mo) to surface W (which had 1 O among its neighbours)": {"ang": [2.33], "bond_index_ICOBI": [0.41]}, "adsorbate Mo (which had bonds to 4 N) to surface O (which had bonds to 3 W)": {"ang": [2.27, 2.49], "bond_index_ICOBI": [0.21, 0.12]}, "adsorbate N (which had bonds to 2 C and 1 Mo) to surface W (which had 2 O among its neighbours)": {"ang": [2.45], "bond_index_ICOBI": [0.33]}}, "height_of_its_lowest_N_over_the_outermost_O_ang": 1.3, "its_most_changed_bonds_free_and_adsorbed_ang": {"Mo–N": [[1.969, 2.182], [1.969, 2.161], [1.756, 1.738], [1.756, 1.743]], "C–N": [[1.447, 1.486], [1.447, 1.478], [1.447, 1.475], [1.447, 1.474]]}, "largest_move_in_the_slab_but_for_H_ang": {"W": 0.25}, "shortest_distance_to_its_periodic_images_ang": 4.64}, "parts_of_the_energy_eV": {"straining_the_slab": 0.62, "straining_the_adsorbate": 1.72, "between_its_periodic_images_without_the_slab": -0.01, "joining_the_two_in_those_shapes": -4.64}, "rVV10's_term_within_the_whole_eV": -1.44, "bader_charges_e": {"net_on_the_adsorbate's_atoms": 0.26, "at_its_closest_bonds_before_and_after": {"surface W (which had 1 O among its neighbours)": [0.39, 0.58], "adsorbate N (which had bonds to 2 C and 1 Mo)": [-1.19, -1.16], "surface W (which had 2 O among its neighbours)": [0.65, 0.75], "adsorbate Mo (which had bonds to 4 N)": [2.28, 2.29]}}, "dipole_of_the_free_adsorbate_debye": 0.07, "work_function_clean_and_covered_eV": [5.13, 3.7], "d_band_centre_of_the_clean_site_from_the_fermi_level_eV": {"W": -0.18}, "other_relaxed_structures": [{"binding": "1 of its N is bonded to 2 W of the surface; 1 of its N is bonded to 1 W of the surface; its Mo is bonded to 1 W of the surface; 1 of its H is bonded to 1 W of the surface.", "closest_bonds": ["adsorbate N (which had bonds to 1 C and 1 Mo) to surface W (which had 1 O among its neighbours), 2.15 Å", "adsorbate N (which had bonds to 2 C and 1 Mo) to surface W (which had 1 O among its neighbours), 2.27 Å"], "energy_from_the_same_zero_eV": -1.71}], "structure": {"about": "In Å, from the slab's nearest atom, with z along the outward normal.", "cell_ang": [[13.78, 0.0, 0.0], [-3.989, 12.308, 0.0], [0.0, 0.0, 32.0]], "adsorbate": ["Mo 3.96 3.11 2.01", "C 2.99 6.11 4.67", "C 3.42 4.64 4.67", "C 2.37 3.79 5.40", "C 4.78 4.47 5.35", "N 3.52 4.19 3.30", "H 2.04 6.23 4.16", "H 3.73 6.72 4.15", "H 2.89 6.48 5.69", "H 2.62 2.73 5.34", "H 2.33 4.08 6.45", "H 1.38 3.94 4.97", "H 5.53 5.12 4.89", "H 5.12 3.44 5.27", "H 4.70 4.74 6.41", "C 4.34 0.45 4.89", "C 4.99 0.50 3.50", "C 6.52 0.58 3.64", "C 4.62 -0.77 2.71", "N 4.55 1.66 2.78", "H 4.62 1.32 5.49", "H 3.25 0.42 4.80", "H 4.66 -0.45 5.42", "H 6.99 0.56 2.65", "H 6.81 1.49 4.16", "H 6.88 -0.28 4.21", "H 3.54 -0.90 2.65", "H 5.05 -1.65 3.20", "H 5.03 -0.71 1.70", "C 1.57 1.25 2.02", "N 1.96 2.52 1.36", "C 1.00 3.54 1.85", "H 0.52 1.04 1.86", "H 2.16 0.42 1.63", "H 1.75 1.34 3.10", "H -0.01 3.31 1.47", "H 1.29 4.54 1.55", "H 0.96 3.51 2.94", "C 5.62 5.63 1.78", "N 5.68 4.23 1.34", "C 6.93 3.66 1.89", "H 4.69 6.10 1.45", "H 6.47 6.20 1.41", "H 5.64 5.68 2.88", "H 7.06 2.63 1.58", "H 6.90 3.69 2.99", "H 7.81 4.24 1.57"], "nearest_atoms_of_the_slab": ["O 0.00 0.00 0.00", "O 3.34 4.24 0.14", "O 1.51 6.21 0.01", "W 2.25 2.74 -0.94", "O 8.39 6.19 0.02", "W 5.02 3.89 -1.00", "O 5.05 2.03 0.05", "O 6.58 8.26 0.02", "O -1.77 2.07 0.02", "O 6.92 0.04 0.04", "O 10.19 4.12 0.03", "W 6.74 1.75 -1.13", "W 5.53 6.98 -1.19", "W 7.38 4.91 -1.20", "W 0.46 4.89 -1.19", "W 1.67 -0.33 -1.13", "O 1.84 -2.03 0.03", "W 3.14 5.87 -1.13", "W 5.88 -1.26 -1.17", "W -0.15 1.72 -1.14", "W -1.94 3.80 -1.13", "W 9.16 2.83 -1.17", "W 4.06 0.76 -1.19", "W 8.22 7.91 -1.13", "W 3.50 -2.36 -1.13", "W 10.05 5.86 -1.12"]}}, "as_the_other_functionals_relaxed_it": {"rev-vdW-DF2": {"lattice_longer_by_percent": 0.3, "bond_from_its_N_to_W_ang": 2.34}, "vdW-DF2": {"lattice_longer_by_percent": 2.7, "binding": "1 of its N is bonded to 1 W of the surface; its Mo is bonded to 1 O of the surface.", "bond_from_its_N_to_W_ang": 2.42}}, "orbital_levels_from_the_vacuum_eV": {"about": "An empty level within 1.2 eV of the vacuum is left out.", "r²SCAN+rVV10": {"free_adsorbate": {"highest_filled": -4.57}}}, "runs_below": "They are those on the slab with its adsorbate, and any that ran out of memory. The references' had like inputs, and are left out with their warnings. The first steps were stopped after six on purpose, which the DFT code can call a failure.", "run_times": ["relaxations with a learned potential, and not DFT (155 atoms): 53 s on one shared H100.", "search for poses with the learned potential PET-MAD-S 1.6.0 and D3 (155 atoms): 1,551 s on 16 vCPUs (Intel Xeon).", "run in the DFT code that needed more memory, 7 runs: 26 to 543 s each on 8 vCPUs (AMD EPYC, Intel Xeon).", "r²SCAN+rVV10 first steps from several poses in the DFT code, 3 runs (155 atoms): 575 to 2,751 s each on 16 vCPUs (AMD EPYC, Intel Xeon).", "r²SCAN+rVV10 relaxation, 3 runs (155 atoms): 468 to 2,800 s each on 16 vCPUs (AMD EPYC, Intel Xeon).", "r²SCAN+rVV10 single point (155 atoms): 6,287 s on 60 vCPUs (Intel Xeon).", "r²SCAN+rVV10 single point (155 atoms): 324 s on 32 vCPUs (AMD EPYC).", "rev-vdW-DF2 relaxation (155 atoms): 1,480 s on 16 vCPUs (Intel Xeon).", "rev-vdW-DF2 single point (155 atoms): 259 s on 32 vCPUs (Intel Xeon).", "vdW-DF2 relaxation (155 atoms): 1,185 s on 16 vCPUs (AMD EPYC).", "vdW-DF2 single point (155 atoms): 410 s on 32 vCPUs (Intel Xeon)."]}